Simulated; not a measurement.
{"material": "amorphous P₀.₆Zr₀.₄O₂.₃ on 4H-SiC", "family": "amorphous insulators on GaN and silicon carbide", "design": {"channel": "4H-SiC", "host": "P", "guest": "Zr", "share": 0.4, "nitrogen": 0}, "what": "one periodic stack of amorphous P₀.₆Zr₀.₄O₂.₃ and 4H-SiC(0001), with two interfaces", "formula": "Zr12C120H24O81P18Si120", "method": "Quenched from the melt with the learned potential PET-MAD, and partly relaxed in r²SCAN with the channel's inner planes held. The barriers use this stack's line-up, HSE06 edges for the channel, and dielectric-dependent PBE0 edges for the vibrating glass. The channel is two mirrored halves, whose backs are capped with hydrogen and face each other across a gap.", "check_against_measurements": {"summary": "Barriers for holes were compared with 18 photoemission values from three groups, mostly of simple oxides on GaN. A change of insulator within one group's values was 0.63 eV off, against 1.03 eV for predicting no change, but among the metal oxides alone it was hardly better than predicting no change. Barriers for electrons failed the same check (1.6 eV off, no better than no change), and oxynitrides, the interface's own dipole and the other properties are unchecked.", "properties": {"barrier for holes": {"bar": "missed, with an error in a change of 0.63 eV, where 0.5 was allowed and predicting no change gives 1.03", "least_change_taken_as_resolved": "0.65 eV"}}, "failed": {"barrier for electrons": "an error in a change of 1.63 eV, against a bar of 0.50 and 1.60 for predicting no change"}}, "known_limit": "Against 12 measured cases on GaN and SiC, ten of this method's conduction edges were within about 0.8 eV, as often high as low. MgO's was about 3 eV too low, and that of an oxide of Al and Ti 1.5 eV too high. So a change in the barrier for electrons between insulators was no better than predicting none.", "caveats": ["By our own rule, a cell is partly crystallised if its cations' strongest Bragg peak is over half a perfect crystal's. Glassy ones have 0.15 to 0.4 of it, and some lie between.", "The hybrid's gaps of these glasses can miss those of real films by about 2 eV either way. Silica's is 9.9 eV against a measured 8.9 (Afanas'ev and Stesmans, 2000), and MgO's barriers on GaN are 2.3 eV for holes and 0.1 for electrons, against a measured 1.2 and 2.8 (Supardan and colleagues, 2019)."], "quench_ps": 13.8, "partly_crystallised": false, "strongest_bragg_peak_of_the_cations": 0.25, "barriers_ev": {"electrons": 3.127, "holes": 1.316}, "r2scan_gap_at_one_k_point_ev": 2.742, "largest_force_left_ev_angstrom": 0.044, "structure_from_learned_potential": {"lattice_angstrom": [[9.228, 5.328, 0.0], [-9.228, 5.328, 0.0], [0.0, 0.0, 45.569]], "sites_fractional": [["Si", 0.9987, 0.5015, 0.6009], ["Si", 0.1678, 0.835, 0.5985], ["Si", 0.9976, 0.0024, 0.6027], ["Si", 0.1748, 0.3356, 0.6027], ["Si", 0.3379, 0.6688, 0.6027], ["Si", 0.3328, 0.1636, 0.5992], ["Si", 0.502, 0.5063, 0.6029], ["Si", 0.6691, 0.8369, 0.604], ["Si", 0.4972, 0.999, 0.6], ["Si", 0.6689, 0.3371, 0.5999], ["Si", 0.8332, 0.6679, 0.5989], ["Si", 0.8346, 0.1661, 0.6026], ["C", 0.1673, 0.6661, 0.5885], ["C", 0.3337, 0.9996, 0.585], ["C", 0.1669, 0.1667, 0.5879], ["C", 0.3351, 0.5021, 0.5878], ["C", 0.5025, 0.8353, 0.5881], ["C", 0.5003, 0.3355, 0.5887], ["C", 0.6682, 0.6704, 0.5878], ["C", 0.8327, 0.0007, 0.5877], ["C", 0.6668, 0.1681, 0.5886], ["C", 0.8344, 0.5011, 0.5859], ["C", 0.0003, 0.8357, 0.5878], ["C", 0.0037, 0.3356, 0.5896], ["Si", 0.167, 0.666, 0.5462], ["Si", 0.3335, 0.9998, 0.5447], ["Si", 0.1662, 0.1668, 0.5463], ["Si", 0.3335, 0.5003, 0.5465], ["Si", 0.5008, 0.8335, 0.5465], ["Si", 0.5, 0.3341, 0.5463], ["Si", 0.6665, 0.6678, 0.5463], ["Si", 0.8327, 0.9996, 0.5466], ["Si", 0.6667, 0.1665, 0.5463], ["Si", 0.8335, 0.5, 0.5451], ["Si", 0.9997, 0.8342, 0.5459], ["Si", 0.0011, 0.3337, 0.5468], ["C", 0.1667, 0.5, 0.5324], ["C", 0.3333, 0.8333, 0.5324], ["C", 0.1667, 1.0, 0.5324], ["C", 0.3333, 0.3333, 0.5324], ["C", 0.5, 0.6667, 0.5324], ["C", 0.5, 0.1667, 0.5324], ["C", 0.6667, 0.5, 0.5324], ["C", 0.8333, 0.8333, 0.5324], ["C", 0.6667, 1.0, 0.5324], ["C", 0.8333, 0.3333, 0.5324], ["C", 0.0, 0.6667, 0.5324], ["C", 0.0, 0.1667, 0.5324], ["Si", 0.1667, 0.5, 0.4909], ["Si", 0.3333, 0.8333, 0.4909], ["Si", 0.1667, 1.0, 0.4909], ["Si", 0.3333, 0.3333, 0.4909], ["Si", 0.5, 0.6667, 0.4909], ["Si", 0.5, 0.1667, 0.4909], ["Si", 0.6667, 0.5, 0.4909], ["Si", 0.8333, 0.8333, 0.4909], ["Si", 0.6667, 1.0, 0.4909], ["Si", 0.8333, 0.3333, 0.4909], ["Si", 0.0, 0.6667, 0.4909], ["Si", 0.0, 0.1667, 0.4909], ["C", 0.1667, 0.6667, 0.477], ["C", 0.3333, 0.0, 0.477], ["C", 0.1667, 0.1667, 0.477], ["C", 0.3333, 0.5, 0.477], ["C", 0.5, 0.8333, 0.477], ["C", 0.5, 0.3333, 0.477], ["C", 0.6667, 0.6667, 0.477], ["C", 0.8333, 0.0, 0.477], ["C", 0.6667, 0.1667, 0.477], ["C", 0.8333, 0.5, 0.477], ["C", 0.0, 0.8333, 0.477], ["C", 0.0, 0.3333, 0.477], ["Si", 0.1667, 0.6667, 0.4356], ["Si", 0.3333, 0.0, 0.4356], ["Si", 0.1667, 0.1667, 0.4356], ["Si", 0.3333, 0.5, 0.4356], ["Si", 0.5, 0.8333, 0.4356], ["Si", 0.5, 0.3333, 0.4356], ["Si", 0.6667, 0.6667, 0.4356], ["Si", 0.8333, 0.0, 0.4356], ["Si", 0.6667, 0.1667, 0.4356], ["Si", 0.8333, 0.5, 0.4356], ["Si", 0.0, 0.8333, 0.4356], ["Si", 0.0, 0.3333, 0.4356], ["C", 1.0, 0.5, 0.4219], ["C", 0.1667, 0.8333, 0.4219], ["C", 0.0, 0.0, 0.4219], ["C", 0.1667, 0.3333, 0.4219], ["C", 0.3333, 0.6667, 0.4219], ["C", 0.3333, 0.1667, 0.4219], ["C", 0.5, 0.5, 0.4219], ["C", 0.6667, 0.8333, 0.4219], ["C", 0.5, 1.0, 0.4219], ["C", 0.6667, 0.3333, 0.4219], ["C", 0.8333, 0.6667, 0.4219], ["C", 0.8333, 0.1667, 0.4219], ["Si", 1.0, 0.5, 0.3804], ["Si", 0.1667, 0.8333, 0.3804], ["Si", 0.0, 0.0, 0.3804], ["Si", 0.1667, 0.3333, 0.3804], ["Si", 0.3333, 0.6667, 0.3804], ["Si", 0.3333, 0.1667, 0.3804], ["Si", 0.5, 0.5, 0.3804], ["Si", 0.6667, 0.8333, 0.3804], ["Si", 0.5, 1.0, 0.3804], ["Si", 0.6667, 0.3333, 0.3804], ["Si", 0.8333, 0.6667, 0.3804], ["Si", 0.8333, 0.1667, 0.3804], ["C", 0.1667, 0.6667, 0.3665], ["C", 0.3333, 0.0, 0.3665], ["C", 0.1667, 0.1667, 0.3665], ["C", 0.3333, 0.5, 0.3665], ["C", 0.5, 0.8333, 0.3665], ["C", 0.5, 0.3333, 0.3665], ["C", 0.6667, 0.6667, 0.3665], ["C", 0.8333, 0.0, 0.3665], ["C", 0.6667, 0.1667, 0.3665], ["C", 0.8333, 0.5, 0.3665], ["C", 0.0, 0.8333, 0.3665], ["C", 0.0, 0.3333, 0.3665], ["H", 0.1667, 0.6667, 0.343], ["H", 0.3333, 0.0, 0.343], ["H", 0.1667, 0.1667, 0.343], ["H", 0.3333, 0.5, 0.343], ["H", 0.5, 0.8333, 0.343], ["H", 0.5, 0.3333, 0.343], ["H", 0.6667, 0.6667, 0.343], ["H", 0.8333, 0.0, 0.343], ["H", 0.6667, 0.1667, 0.343], ["H", 0.8333, 0.5, 0.343], ["H", 0.0, 0.8333, 0.343], ["H", 0.0, 0.3333, 0.343], ["Si", 0.9918, 0.5001, 0.9989], ["Si", 0.1686, 0.8405, 1.0], ["Si", 0.9966, 0.0029, 0.0017], ["Si", 0.1665, 0.3339, 0.9981], ["Si", 0.3351, 0.6673, 0.9984], ["Si", 0.3316, 0.1668, 0.0015], ["Si", 0.49, 0.4943, 0.9969], ["Si", 0.6683, 0.8381, 0.001], ["Si", 0.4932, 0.0017, 0.0004], ["Si", 0.6649, 0.3369, 0.0014], ["Si", 0.8286, 0.6636, 0.0005], ["Si", 0.832, 0.1669, 0.0026], ["C", 0.1644, 0.6677, 0.0109], ["C", 0.3311, 0.0012, 0.0157], ["C", 0.165, 0.1671, 0.0139], ["C", 0.3303, 0.501, 0.0133], ["C", 0.4994, 0.8364, 0.0129], ["C", 0.4977, 0.3337, 0.0139], ["C", 0.6618, 0.6658, 0.012], ["C", 0.832, 0.0013, 0.0162], ["C", 0.6635, 0.1675, 0.0132], ["C", 0.8312, 0.5012, 0.0153], ["C", 0.9971, 0.8334, 0.0126], ["C", 0.9989, 0.3368, 0.0127], ["Si", 0.1663, 0.6664, 0.0543], ["Si", 0.333, 0.0002, 0.0562], ["Si", 0.1666, 0.1671, 0.0554], ["Si", 0.3329, 0.5002, 0.0546], ["Si", 0.4998, 0.8336, 0.055], ["Si", 0.4995, 0.3338, 0.0553], ["Si", 0.6652, 0.6659, 0.0546], ["Si", 0.8332, 0.0001, 0.0565], ["Si", 0.6657, 0.1667, 0.0554], ["Si", 0.8332, 0.5002, 0.056], ["Si", 0.9996, 0.8333, 0.0551], ["Si", 0.0006, 0.3347, 0.0549], ["C", 0.1667, 0.5, 0.0689], ["C", 0.3333, 0.8333, 0.0689], ["C", 0.1667, 1.0, 0.0689], ["C", 0.3333, 0.3333, 0.0689], ["C", 0.5, 0.6667, 0.0689], ["C", 0.5, 0.1667, 0.0689], ["C", 0.6667, 0.5, 0.0689], ["C", 0.8333, 0.8333, 0.0689], ["C", 0.6667, 1.0, 0.0689], ["C", 0.8333, 0.3333, 0.0689], ["C", 0.0, 0.6667, 0.0689], ["C", 0.0, 0.1667, 0.0689], ["Si", 0.1667, 0.5, 0.1105], ["Si", 0.3333, 0.8333, 0.1105], ["Si", 0.1667, 1.0, 0.1105], ["Si", 0.3333, 0.3333, 0.1105], ["Si", 0.5, 0.6667, 0.1105], ["Si", 0.5, 0.1667, 0.1105], ["Si", 0.6667, 0.5, 0.1105], ["Si", 0.8333, 0.8333, 0.1105], ["Si", 0.6667, 1.0, 0.1105], ["Si", 0.8333, 0.3333, 0.1105], ["Si", 0.0, 0.6667, 0.1105], ["Si", 0.0, 0.1667, 0.1105], ["C", 0.1667, 0.6667, 0.1243], ["C", 0.3333, 0.0, 0.1243], ["C", 0.1667, 0.1667, 0.1243], ["C", 0.3333, 0.5, 0.1243], ["C", 0.5, 0.8333, 0.1243], ["C", 0.5, 0.3333, 0.1243], ["C", 0.6667, 0.6667, 0.1243], ["C", 0.8333, 0.0, 0.1243], ["C", 0.6667, 0.1667, 0.1243], ["C", 0.8333, 0.5, 0.1243], ["C", 0.0, 0.8333, 0.1243], ["C", 0.0, 0.3333, 0.1243], ["Si", 0.1667, 0.6667, 0.1658], ["Si", 0.3333, 0.0, 0.1658], ["Si", 0.1667, 0.1667, 0.1658], ["Si", 0.3333, 0.5, 0.1658], ["Si", 0.5, 0.8333, 0.1658], ["Si", 0.5, 0.3333, 0.1658], ["Si", 0.6667, 0.6667, 0.1658], ["Si", 0.8333, 0.0, 0.1658], ["Si", 0.6667, 0.1667, 0.1658], ["Si", 0.8333, 0.5, 0.1658], ["Si", 0.0, 0.8333, 0.1658], ["Si", 0.0, 0.3333, 0.1658], ["C", 1.0, 0.5, 0.1795], ["C", 0.1667, 0.8333, 0.1795], ["C", 0.0, 0.0, 0.1795], ["C", 0.1667, 0.3333, 0.1795], ["C", 0.3333, 0.6667, 0.1795], ["C", 0.3333, 0.1667, 0.1795], ["C", 0.5, 0.5, 0.1795], ["C", 0.6667, 0.8333, 0.1795], ["C", 0.5, 1.0, 0.1795], ["C", 0.6667, 0.3333, 0.1795], ["C", 0.8333, 0.6667, 0.1795], ["C", 0.8333, 0.1667, 0.1795], ["Si", 1.0, 0.5, 0.221], ["Si", 0.1667, 0.8333, 0.221], ["Si", 0.0, 0.0, 0.221], ["Si", 0.1667, 0.3333, 0.221], ["Si", 0.3333, 0.6667, 0.221], ["Si", 0.3333, 0.1667, 0.221], ["Si", 0.5, 0.5, 0.221], ["Si", 0.6667, 0.8333, 0.221], ["Si", 0.5, 1.0, 0.221], ["Si", 0.6667, 0.3333, 0.221], ["Si", 0.8333, 0.6667, 0.221], ["Si", 0.8333, 0.1667, 0.221], ["C", 0.1667, 0.6667, 0.2349], ["C", 0.3333, 0.0, 0.2349], ["C", 0.1667, 0.1667, 0.2349], ["C", 0.3333, 0.5, 0.2349], ["C", 0.5, 0.8333, 0.2349], ["C", 0.5, 0.3333, 0.2349], ["C", 0.6667, 0.6667, 0.2349], ["C", 0.8333, 0.0, 0.2349], ["C", 0.6667, 0.1667, 0.2349], ["C", 0.8333, 0.5, 0.2349], ["C", 0.0, 0.8333, 0.2349], ["C", 0.0, 0.3333, 0.2349], ["H", 0.1667, 0.6667, 0.2583], ["H", 0.3333, 0.0, 0.2583], ["H", 0.1667, 0.1667, 0.2583], ["H", 0.3333, 0.5, 0.2583], ["H", 0.5, 0.8333, 0.2583], ["H", 0.5, 0.3333, 0.2583], ["H", 0.6667, 0.6667, 0.2583], ["H", 0.8333, 0.0, 0.2583], ["H", 0.6667, 0.1667, 0.2583], ["H", 0.8333, 0.5, 0.2583], ["H", 0.0, 0.8333, 0.2583], ["H", 0.0, 0.3333, 0.2583], ["P", 0.593, 0.973, 0.7135], ["O", 0.835, 0.6461, 0.6356], ["O", 0.0723, 0.8781, 0.7962], ["O", 0.1883, 0.855, 0.6348], ["O", 0.4257, 0.9767, 0.7981], ["P", 0.6724, 0.4937, 0.7005], ["Zr", 0.9535, 0.0796, 0.8811], ["O", 0.1923, 0.8787, 0.9644], ["O", 0.4783, 0.3861, 0.9049], ["O", 0.4581, 0.2777, 0.7467], ["O", 0.4939, 0.7943, 0.9165], ["O", 0.3108, 0.777, 0.8489], ["Zr", 0.6519, 0.5085, 0.881], ["O", 0.3442, 0.1018, 0.842], ["O", 0.391, 0.7604, 0.7619], ["O", 0.7305, 0.0616, 0.6947], ["Zr", 0.9932, 0.6879, 0.7707], ["O", 0.2789, 0.2412, 0.6833], ["O", 0.4844, 0.7522, 0.8162], ["O", 0.643, 0.9581, 0.7442], ["O", 0.9618, 0.0035, 0.7555], ["O", 0.182, 0.0386, 0.7286], ["O", 0.5101, 0.8241, 0.6974], ["O", 0.9535, 0.496, 0.9624], ["O", 0.4517, 0.6696, 0.8689], ["P", 0.3228, 0.9906, 0.6479], ["O", 0.638, 0.6093, 0.6917], ["O", 0.1721, 0.6971, 0.795], ["O", 0.8302, 0.1438, 0.9666], ["O", 0.7398, 0.8155, 0.7959], ["O", 0.9883, 0.0056, 0.6379], ["P", 0.9742, 0.8282, 0.8675], ["Zr", 0.9921, 0.028, 0.7994], ["Zr", 0.8876, 0.0635, 0.6698], ["O", 0.3524, 0.6759, 0.6378], ["P", 0.016, 0.9512, 0.7297], ["O", 0.563, 0.3414, 0.6915], ["Zr", 0.3055, 0.3485, 0.9268], ["O", 0.2247, 0.7194, 0.9219], ["O", 0.8212, 0.52, 0.6817], ["P", 0.4425, 0.2635, 0.8377], ["O", 0.4642, 0.9955, 0.6364], ["P", 0.8326, 0.1789, 0.8373], ["O", 0.1149, 0.838, 0.8587], ["O", 0.3314, 0.1485, 0.9651], ["P", 0.8361, 0.0124, 0.9528], ["O", 0.4814, 0.2976, 0.8046], ["O", 0.7091, 0.0524, 0.8213], ["P", 0.8454, 0.2995, 0.7842], ["P", 0.8303, 0.5094, 0.6484], ["P", 0.5806, 0.772, 0.8901], ["O", 0.4648, 0.007, 0.9645], ["P", 0.2363, 0.6469, 0.768], ["O", 0.6386, 0.6111, 0.8358], ["Zr", 0.6268, 0.3825, 0.7708], ["O", 0.8582, 0.3199, 0.8199], ["O", 0.6802, 0.2173, 0.777], ["O", 0.885, 0.4526, 0.7738], ["O", 0.9482, 0.9281, 0.845], ["P", 0.6733, 0.6553, 0.804], ["O", 0.508, 0.5247, 0.6377], ["Zr", 0.494, 0.6678, 0.6672], ["O", 0.3055, 0.4873, 0.6834], ["Zr", 0.3842, 0.1594, 0.711], ["O", 0.6848, 0.3595, 0.9652], ["Zr", 0.5662, 0.925, 0.7866], ["O", 0.8358, 0.1633, 0.6376], ["O", 0.3619, 0.6829, 0.9632], ["O", 0.1668, 0.3195, 0.9636], ["O", 0.8296, 0.1967, 0.87], ["O", 0.3624, 0.3473, 0.844], ["O", 0.9723, 0.7914, 0.7363], ["O", 0.8596, 0.6693, 0.8689], ["O", 0.6894, 0.908, 0.8761], ["O", 0.1322, 0.2181, 0.9001], ["O", 0.6994, 0.8722, 0.9648], ["O", 0.9693, 0.005, 0.9655], ["O", 0.3065, 0.9837, 0.6798], ["O", 0.1292, 0.6407, 0.7447], ["O", 0.1801, 0.2042, 0.7954], ["O", 0.9778, 0.907, 0.896], ["O", 0.1989, 0.3319, 0.6382], ["O", 0.9691, 0.5084, 0.6383], ["P", 0.8137, 0.4959, 0.9498], ["O", 0.336, 0.0289, 0.9178], ["O", 0.4681, 0.4677, 0.9628], ["Zr", 0.3173, 0.409, 0.803], ["O", 0.2273, 0.502, 0.775], ["O", 0.0548, 0.2585, 0.6832], ["O", 0.9454, 0.9585, 0.7012], ["O", 0.6365, 0.6752, 0.901], ["O", 0.3307, 0.131, 0.6351], ["P", 0.2135, 0.3312, 0.6732], ["P", 0.3329, 0.6787, 0.9285], ["O", 0.6972, 0.3693, 0.6367], ["O", 0.5097, 0.0558, 0.7166], ["O", 0.5344, 0.5486, 0.785], ["P", 0.3305, 0.0111, 0.9493], ["O", 0.6664, 0.8354, 0.6399], ["O", 0.9241, 0.2239, 0.7757], ["O", 0.8381, 0.0306, 0.9211], ["O", 0.7801, 0.603, 0.7915], ["O", 0.3056, 0.5314, 0.918], ["O", 0.7903, 0.4912, 0.9178], ["P", 0.3742, 0.6834, 0.8407], ["O", 0.7249, 0.505, 0.7318], ["Zr", 0.2504, 0.8978, 0.823], ["O", 0.267, 0.5264, 0.8329], ["O", 0.8246, 0.6361, 0.9642], ["O", 0.9695, 0.1616, 0.8338], ["O", 0.585, 0.3278, 0.8549]]}, "structure_after_r2scan": {"lattice_angstrom": [[9.228, 5.328, 0.0], [-9.228, 5.328, 0.0], [0.0, 0.0, 45.569]], "sites_fractional": [["Si", 0.9988, 0.4998, 0.601], ["Si", 0.168, 0.8336, 0.5987], ["Si", 0.9979, 0.9998, 0.6027], ["Si", 0.1746, 0.333, 0.603], ["Si", 0.3376, 0.6667, 0.6028], ["Si", 0.333, 0.1622, 0.5993], ["Si", 0.5017, 0.5035, 0.6027], ["Si", 0.6689, 0.8343, 0.604], ["Si", 0.4977, 0.9977, 0.6], ["Si", 0.6689, 0.3354, 0.6], ["Si", 0.8332, 0.6661, 0.5991], ["Si", 0.8352, 0.1634, 0.6033], ["C", 0.1673, 0.6648, 0.5886], ["C", 0.3339, 0.9984, 0.585], ["C", 0.1671, 0.1651, 0.588], ["C", 0.3345, 0.4998, 0.5878], ["C", 0.5024, 0.8338, 0.5882], ["C", 0.5004, 0.3335, 0.5886], ["C", 0.6683, 0.6683, 0.5878], ["C", 0.8328, 0.9988, 0.5879], ["C", 0.6677, 0.1667, 0.5889], ["C", 0.8346, 0.4997, 0.5859], ["C", 0.0003, 0.8336, 0.5878], ["C", 0.0037, 0.3339, 0.59], ["Si", 0.1669, 0.6657, 0.5464], ["Si", 0.3334, 0.9996, 0.5449], ["Si", 0.1662, 0.1664, 0.5464], ["Si", 0.3334, 0.4999, 0.5467], ["Si", 0.5009, 0.8333, 0.5466], ["Si", 0.4999, 0.3337, 0.5464], ["Si", 0.6667, 0.6675, 0.5465], ["Si", 0.8327, 0.9993, 0.5468], ["Si", 0.6669, 0.1662, 0.5466], ["Si", 0.8335, 0.4998, 0.5453], ["Si", 0.9996, 0.8338, 0.5461], ["Si", 0.0012, 0.3334, 0.5471], ["C", 0.1667, 0.5, 0.5324], ["C", 0.3333, 0.8333, 0.5324], ["C", 0.1667, 1.0, 0.5324], ["C", 0.3333, 0.3333, 0.5324], ["C", 0.5, 0.6667, 0.5324], ["C", 0.5, 0.1667, 0.5324], ["C", 0.6667, 0.5, 0.5324], ["C", 0.8333, 0.8333, 0.5324], ["C", 0.6667, 1.0, 0.5324], ["C", 0.8333, 0.3333, 0.5324], ["C", 0.0, 0.6667, 0.5324], ["C", 0.0, 0.1667, 0.5324], ["Si", 0.1667, 0.5, 0.4909], ["Si", 0.3333, 0.8333, 0.4909], ["Si", 0.1667, 1.0, 0.4909], ["Si", 0.3333, 0.3333, 0.4909], ["Si", 0.5, 0.6667, 0.4909], ["Si", 0.5, 0.1667, 0.4909], ["Si", 0.6667, 0.5, 0.4909], ["Si", 0.8333, 0.8333, 0.4909], ["Si", 0.6667, 1.0, 0.4909], ["Si", 0.8333, 0.3333, 0.4909], ["Si", 0.0, 0.6667, 0.4909], ["Si", 0.0, 0.1667, 0.4909], ["C", 0.1667, 0.6667, 0.477], ["C", 0.3333, 0.0, 0.477], ["C", 0.1667, 0.1667, 0.477], ["C", 0.3333, 0.5, 0.477], ["C", 0.5, 0.8333, 0.477], ["C", 0.5, 0.3333, 0.477], ["C", 0.6667, 0.6667, 0.477], ["C", 0.8333, 0.0, 0.477], ["C", 0.6667, 0.1667, 0.477], ["C", 0.8333, 0.5, 0.477], ["C", 0.0, 0.8333, 0.477], ["C", 0.0, 0.3333, 0.477], ["Si", 0.1667, 0.6667, 0.4356], ["Si", 0.3333, 0.0, 0.4356], ["Si", 0.1667, 0.1667, 0.4356], ["Si", 0.3333, 0.5, 0.4356], ["Si", 0.5, 0.8333, 0.4356], ["Si", 0.5, 0.3333, 0.4356], ["Si", 0.6667, 0.6667, 0.4356], ["Si", 0.8333, 0.0, 0.4356], ["Si", 0.6667, 0.1667, 0.4356], ["Si", 0.8333, 0.5, 0.4356], ["Si", 0.0, 0.8333, 0.4356], ["Si", 0.0, 0.3333, 0.4356], ["C", 1.0, 0.5, 0.4219], ["C", 0.1667, 0.8333, 0.4219], ["C", 0.0, 0.0, 0.4219], ["C", 0.1667, 0.3333, 0.4219], ["C", 0.3333, 0.6667, 0.4219], ["C", 0.3333, 0.1667, 0.4219], ["C", 0.5, 0.5, 0.4219], ["C", 0.6667, 0.8333, 0.4219], ["C", 0.5, 1.0, 0.4219], ["C", 0.6667, 0.3333, 0.4219], ["C", 0.8333, 0.6667, 0.4219], ["C", 0.8333, 0.1667, 0.4219], ["Si", 1.0, 0.5, 0.3804], ["Si", 0.1667, 0.8333, 0.3804], ["Si", 0.0, 0.0, 0.3804], ["Si", 0.1667, 0.3333, 0.3804], ["Si", 0.3333, 0.6667, 0.3804], ["Si", 0.3333, 0.1667, 0.3804], ["Si", 0.5, 0.5, 0.3804], ["Si", 0.6667, 0.8333, 0.3804], ["Si", 0.5, 1.0, 0.3804], ["Si", 0.6667, 0.3333, 0.3804], ["Si", 0.8333, 0.6667, 0.3804], ["Si", 0.8333, 0.1667, 0.3804], ["C", 0.1667, 0.6667, 0.3665], ["C", 0.3333, 0.0, 0.3665], ["C", 0.1667, 0.1667, 0.3665], ["C", 0.3333, 0.5, 0.3665], ["C", 0.5, 0.8333, 0.3665], ["C", 0.5, 0.3333, 0.3665], ["C", 0.6667, 0.6667, 0.3665], ["C", 0.8333, 0.0, 0.3665], ["C", 0.6667, 0.1667, 0.3665], ["C", 0.8333, 0.5, 0.3665], ["C", 0.0, 0.8333, 0.3665], ["C", 0.0, 0.3333, 0.3665], ["H", 0.1667, 0.6667, 0.343], ["H", 0.3333, 0.0, 0.343], ["H", 0.1667, 0.1667, 0.343], ["H", 0.3333, 0.5, 0.343], ["H", 0.5, 0.8333, 0.343], ["H", 0.5, 0.3333, 0.343], ["H", 0.6667, 0.6667, 0.343], ["H", 0.8333, 0.0, 0.343], ["H", 0.6667, 0.1667, 0.343], ["H", 0.8333, 0.5, 0.343], ["H", 0.0, 0.8333, 0.343], ["H", 0.0, 0.3333, 0.343], ["Si", 0.9936, 0.4988, 0.9992], ["Si", 0.169, 0.839, 0.9997], ["Si", 0.9974, 0.0018, 0.0016], ["Si", 0.1674, 0.3329, 0.9978], ["Si", 0.3372, 0.6665, 0.998], ["Si", 0.332, 0.1658, 0.0014], ["Si", 0.491, 0.4928, 0.9969], ["Si", 0.6688, 0.8368, 0.0007], ["Si", 0.4938, 0.0007, 0.0003], ["Si", 0.6656, 0.3353, 0.0016], ["Si", 0.8293, 0.6622, 0.0003], ["Si", 0.8325, 0.1657, 0.0022], ["C", 0.1662, 0.6671, 0.0107], ["C", 0.3314, 0.0001, 0.0156], ["C", 0.1656, 0.1662, 0.0139], ["C", 0.3312, 0.5003, 0.0132], ["C", 0.5001, 0.8356, 0.0127], ["C", 0.4985, 0.3323, 0.0139], ["C", 0.6629, 0.6649, 0.0118], ["C", 0.8325, 0.0004, 0.0161], ["C", 0.6642, 0.1662, 0.0132], ["C", 0.8321, 0.5002, 0.0154], ["C", 0.9977, 0.8322, 0.0124], ["C", 0.9995, 0.3352, 0.0126], ["Si", 0.1667, 0.6662, 0.0542], ["Si", 0.333, 1.0, 0.056], ["Si", 0.1667, 0.1669, 0.0552], ["Si", 0.3329, 0.5, 0.0544], ["Si", 0.4999, 0.8335, 0.0548], ["Si", 0.4995, 0.3334, 0.0551], ["Si", 0.6652, 0.6657, 0.0544], ["Si", 0.8332, 0.9999, 0.0563], ["Si", 0.6657, 0.1663, 0.0553], ["Si", 0.8332, 0.5, 0.0559], ["Si", 0.9996, 0.833, 0.0549], ["Si", 0.0007, 0.3343, 0.0547], ["C", 0.1667, 0.5, 0.0689], ["C", 0.3333, 0.8333, 0.0689], ["C", 0.1667, 1.0, 0.0689], ["C", 0.3333, 0.3333, 0.0689], ["C", 0.5, 0.6667, 0.0689], ["C", 0.5, 0.1667, 0.0689], ["C", 0.6667, 0.5, 0.0689], ["C", 0.8333, 0.8333, 0.0689], ["C", 0.6667, 1.0, 0.0689], ["C", 0.8333, 0.3333, 0.0689], ["C", 0.0, 0.6667, 0.0689], ["C", 0.0, 0.1667, 0.0689], ["Si", 0.1667, 0.5, 0.1105], ["Si", 0.3333, 0.8333, 0.1105], ["Si", 0.1667, 1.0, 0.1105], ["Si", 0.3333, 0.3333, 0.1105], ["Si", 0.5, 0.6667, 0.1105], ["Si", 0.5, 0.1667, 0.1105], ["Si", 0.6667, 0.5, 0.1105], ["Si", 0.8333, 0.8333, 0.1105], ["Si", 0.6667, 1.0, 0.1105], ["Si", 0.8333, 0.3333, 0.1105], ["Si", 0.0, 0.6667, 0.1105], ["Si", 0.0, 0.1667, 0.1105], ["C", 0.1667, 0.6667, 0.1243], ["C", 0.3333, 0.0, 0.1243], ["C", 0.1667, 0.1667, 0.1243], ["C", 0.3333, 0.5, 0.1243], ["C", 0.5, 0.8333, 0.1243], ["C", 0.5, 0.3333, 0.1243], ["C", 0.6667, 0.6667, 0.1243], ["C", 0.8333, 0.0, 0.1243], ["C", 0.6667, 0.1667, 0.1243], ["C", 0.8333, 0.5, 0.1243], ["C", 0.0, 0.8333, 0.1243], ["C", 0.0, 0.3333, 0.1243], ["Si", 0.1667, 0.6667, 0.1658], ["Si", 0.3333, 0.0, 0.1658], ["Si", 0.1667, 0.1667, 0.1658], ["Si", 0.3333, 0.5, 0.1658], ["Si", 0.5, 0.8333, 0.1658], ["Si", 0.5, 0.3333, 0.1658], ["Si", 0.6667, 0.6667, 0.1658], ["Si", 0.8333, 0.0, 0.1658], ["Si", 0.6667, 0.1667, 0.1658], ["Si", 0.8333, 0.5, 0.1658], ["Si", 0.0, 0.8333, 0.1658], ["Si", 0.0, 0.3333, 0.1658], ["C", 1.0, 0.5, 0.1795], ["C", 0.1667, 0.8333, 0.1795], ["C", 0.0, 0.0, 0.1795], ["C", 0.1667, 0.3333, 0.1795], ["C", 0.3333, 0.6667, 0.1795], ["C", 0.3333, 0.1667, 0.1795], ["C", 0.5, 0.5, 0.1795], ["C", 0.6667, 0.8333, 0.1795], ["C", 0.5, 1.0, 0.1795], ["C", 0.6667, 0.3333, 0.1795], ["C", 0.8333, 0.6667, 0.1795], ["C", 0.8333, 0.1667, 0.1795], ["Si", 1.0, 0.5, 0.221], ["Si", 0.1667, 0.8333, 0.221], ["Si", 0.0, 0.0, 0.221], ["Si", 0.1667, 0.3333, 0.221], ["Si", 0.3333, 0.6667, 0.221], ["Si", 0.3333, 0.1667, 0.221], ["Si", 0.5, 0.5, 0.221], ["Si", 0.6667, 0.8333, 0.221], ["Si", 0.5, 1.0, 0.221], ["Si", 0.6667, 0.3333, 0.221], ["Si", 0.8333, 0.6667, 0.221], ["Si", 0.8333, 0.1667, 0.221], ["C", 0.1667, 0.6667, 0.2349], ["C", 0.3333, 0.0, 0.2349], ["C", 0.1667, 0.1667, 0.2349], ["C", 0.3333, 0.5, 0.2349], ["C", 0.5, 0.8333, 0.2349], ["C", 0.5, 0.3333, 0.2349], ["C", 0.6667, 0.6667, 0.2349], ["C", 0.8333, 0.0, 0.2349], ["C", 0.6667, 0.1667, 0.2349], ["C", 0.8333, 0.5, 0.2349], ["C", 0.0, 0.8333, 0.2349], ["C", 0.0, 0.3333, 0.2349], ["H", 0.1667, 0.6667, 0.2583], ["H", 0.3333, 0.0, 0.2583], ["H", 0.1667, 0.1667, 0.2583], ["H", 0.3333, 0.5, 0.2583], ["H", 0.5, 0.8333, 0.2583], ["H", 0.5, 0.3333, 0.2583], ["H", 0.6667, 0.6667, 0.2583], ["H", 0.8333, 0.0, 0.2583], ["H", 0.6667, 0.1667, 0.2583], ["H", 0.8333, 0.5, 0.2583], ["H", 0.0, 0.8333, 0.2583], ["H", 0.0, 0.3333, 0.2583], ["P", 0.5927, 0.9626, 0.7138], ["O", 0.8351, 0.6438, 0.6359], ["O", 0.0714, 0.8438, 0.7977], ["O", 0.1896, 0.8545, 0.6349], ["O", 0.4036, 0.9517, 0.7956], ["P", 0.6725, 0.4861, 0.7014], ["Zr", 0.9584, 0.0653, 0.8812], ["O", 0.1932, 0.8764, 0.9641], ["O", 0.4826, 0.3809, 0.905], ["O", 0.4567, 0.2716, 0.7478], ["O", 0.5085, 0.7885, 0.9159], ["O", 0.3198, 0.753, 0.8481], ["Zr", 0.6612, 0.4954, 0.8818], ["O", 0.3553, 0.0762, 0.8429], ["O", 0.392, 0.7338, 0.7638], ["O", 0.7323, 0.0499, 0.6955], ["Zr", 0.9978, 0.6605, 0.7704], ["O", 0.2822, 0.2362, 0.6838], ["O", 0.508, 0.7494, 0.8165], ["O", 0.6374, 0.9413, 0.7445], ["O", 0.9617, 0.9743, 0.7568], ["O", 0.1844, 0.0263, 0.729], ["O", 0.5072, 0.8163, 0.6971], ["O", 0.9568, 0.4931, 0.9627], ["O", 0.4699, 0.6582, 0.8689], ["P", 0.3243, 0.9897, 0.648], ["O", 0.6359, 0.5998, 0.6923], ["O", 0.1688, 0.6623, 0.7961], ["O", 0.8306, 0.1419, 0.9662], ["O", 0.7644, 0.7938, 0.7998], ["O", 0.9894, 0.9993, 0.6379], ["P", 0.9912, 0.8168, 0.8714], ["Zr", 0.9895, 0.9927, 0.8009], ["Zr", 0.8893, 0.0527, 0.6703], ["O", 0.352, 0.6711, 0.6378], ["P", 0.0186, 0.9311, 0.7301], ["O", 0.5658, 0.3328, 0.6923], ["Zr", 0.3088, 0.3421, 0.9269], ["O", 0.2433, 0.7254, 0.9209], ["O", 0.8215, 0.5154, 0.682], ["P", 0.4475, 0.2388, 0.8393], ["O", 0.4649, 0.9937, 0.6364], ["P", 0.8211, 0.1549, 0.8378], ["O", 0.1311, 0.8207, 0.8641], ["O", 0.3306, 0.1465, 0.9649], ["P", 0.8375, 0.0107, 0.9526], ["O", 0.4857, 0.2774, 0.806], ["O", 0.6834, 0.0371, 0.824], ["P", 0.8376, 0.2699, 0.7837], ["P", 0.8304, 0.507, 0.6487], ["P", 0.5961, 0.7607, 0.8905], ["O", 0.4655, 0.0064, 0.9643], ["P", 0.2382, 0.6163, 0.7695], ["O", 0.6466, 0.5853, 0.838], ["Zr", 0.6299, 0.3667, 0.7714], ["O", 0.8594, 0.2974, 0.819], ["O", 0.6699, 0.1902, 0.7778], ["O", 0.8779, 0.4209, 0.7717], ["O", 0.9763, 0.9194, 0.8477], ["P", 0.6869, 0.6322, 0.8064], ["O", 0.5077, 0.5196, 0.6376], ["Zr", 0.4922, 0.6605, 0.6669], ["O", 0.3042, 0.4804, 0.6833], ["Zr", 0.3858, 0.152, 0.712], ["O", 0.6872, 0.356, 0.9653], ["Zr", 0.5573, 0.919, 0.7865], ["O", 0.8376, 0.1554, 0.6383], ["O", 0.3702, 0.6815, 0.9629], ["O", 0.1685, 0.319, 0.9633], ["O", 0.8348, 0.186, 0.8701], ["O", 0.3608, 0.3162, 0.8451], ["O", 0.9846, 0.773, 0.736], ["O", 0.871, 0.6601, 0.8708], ["O", 0.7066, 0.8932, 0.8755], ["O", 0.1361, 0.2094, 0.9002], ["O", 0.7011, 0.8706, 0.9646], ["O", 0.971, 0.0045, 0.9654], ["O", 0.3109, 0.9826, 0.6799], ["O", 0.1322, 0.6096, 0.7456], ["O", 0.1761, 0.1751, 0.7976], ["O", 0.9872, 0.8968, 0.899], ["O", 0.1996, 0.325, 0.6385], ["O", 0.9689, 0.5061, 0.6384], ["P", 0.8171, 0.4916, 0.9503], ["O", 0.3365, 0.0296, 0.9178], ["O", 0.4695, 0.4633, 0.9628], ["Zr", 0.3243, 0.3777, 0.8032], ["O", 0.2321, 0.4718, 0.7753], ["O", 0.0554, 0.2481, 0.6835], ["O", 0.9472, 0.9422, 0.7019], ["O", 0.6502, 0.6653, 0.9028], ["O", 0.3318, 0.1296, 0.6352], ["P", 0.2144, 0.3235, 0.6735], ["P", 0.3454, 0.6774, 0.928], ["O", 0.6971, 0.3677, 0.6367], ["O", 0.5124, 0.0485, 0.7171], ["O", 0.549, 0.5328, 0.7868], ["P", 0.3309, 0.0094, 0.9491], ["O", 0.6657, 0.8295, 0.64], ["O", 0.9079, 0.1875, 0.7746], ["O", 0.841, 0.0261, 0.9209], ["O", 0.7889, 0.5743, 0.7938], ["O", 0.3126, 0.5281, 0.9178], ["O", 0.7979, 0.4833, 0.9182], ["P", 0.3951, 0.6699, 0.8399], ["O", 0.7257, 0.4968, 0.7327], ["Zr", 0.2458, 0.869, 0.8253], ["O", 0.2945, 0.5127, 0.8317], ["O", 0.8258, 0.6318, 0.964], ["O", 0.9446, 0.1182, 0.8329], ["O", 0.5889, 0.3067, 0.8568]]}, "definitions": "The barrier for holes is the channel's valence edge less the insulator's, and that for electrons is the insulator's conduction edge less the channel's. By our own rule, the glass's valence edge passes over one filled level for every 20 anions, which in oxides usually puts it 0.2 to 0.7 eV under the highest, and with nitrogen can put it further. Its conduction edge passes over up to as many empty levels that are spread over fewer than ten atoms.", "run_times": ["r²SCAN and HSE06 on the channel's crystal (8 atoms): 8 s on 16 vCPUs (Intel Xeon).", "melt, quench and vibrations of the glass with PET-MAD, 6 runs (99 atoms): 1,820 to 2,513 s each on 4 vCPUs (AMD EPYC).", "r²SCAN relaxation of the glass in the DFT code, 6 runs (99 atoms): 142 to 941 s each on 16 vCPUs (AMD EPYC, Intel Xeon).", "levels of the glass in the DFT code, once with HSE06 and twice with dielectric-dependent PBE0, 6 runs (99 atoms): 174 to 318 s each on 16 vCPUs (AMD EPYC).", "melt and quench of the insulator on the channel with PET-MAD, 10 runs (279 atoms): 937 to 1,573 s each on 16 vCPUs (AMD EPYC, Intel Xeon).", "r²SCAN relaxation of the stack in the DFT code, 10 runs (375 atoms): 216 to 715 s each on 16 vCPUs (Intel Xeon)."]}